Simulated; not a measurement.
{"material": "amorphous SiO₂/largely crystalline HfO₂ with an oxide layer of 75% Ag and 25% Be", "family": "dipole layers between amorphous silica and largely crystalline hafnia", "design": {"dopant": "Be", "codopant": "Ag", "share": 75}, "added_cations_1e14_per_cm2": {"Ag": 5.44, "Be": 1.81}, "method": "Learned potentials made this structure. NEP89 quenched the two films, and PET-MAD relaxed them, and then, with every mass set to 25 u, melted the middle of the stack at 5000 K, held it at 3200 K for 4.5 ps, cooled it to 1400 K in 9 ps and then to 100 K, and relaxed it. r²SCAN at 500 eV (PAW, Γ point, dipole correction) then relaxed it for up to 12 steps, towards 0.12 eV/Å. Atoms tagged 0 stayed where the potentials put them, and those tagged 2 moved as one body. The undoped stacks' and crystalline oxides' values were calculated beforehand in the DFT code, with the same PAW files. A threshold shift is the vacuum step of a blank, which is the same stack with a layer of HfO₂, less this stack's.", "check_against_measurements": "This method missed its check: for six elements, differences between mean shifts were 0.32 V off, where 0.25 was allowed and predicting no change gives 0.44. That supports a large change's direction, and not its size. The other quantities are unchecked. No measured shift was compared for Ag. No measured shift was compared for Be.", "limits": "There is no silicon channel, gate metal or fixed charge, and the layer was put at the interface by hand. The potentials have no explicit long-range electrostatics. PET-MAD's energies favour large dipoles more than r²SCAN's do, so it probably exaggerates differences between layers. The slab's free faces can set its gap. The melt's height is fixed by an assumed volume for each oxide, which the added thickness mostly repeats.", "note": "This is one small glass. Its step scatters from glass to glass by 0.6 to 1.2 V, depending on the layer, so only the mean of many is a prediction. A state's shares are as the DFT code divides it among the atoms, and another division would give other shares.", "zero_of_the_shifts": "The blank only adds HfO₂ to HfO₂, which should shift nothing, yet its vacuum step lies 0.26 ± 0.05 V from that of the stack with no layer, for an unknown cause. So the zero of these shifts is unsure by about that much, and those from the blank were mostly more negative than the measured ones.", "threshold_shift_of_all_cells_V": {"mean": -0.872, "standard_error": 0.078, "cells": 122, "mean_from_the_stack_with_no_layer": -0.612}, "r2SCAN": {"vacuum_step_hafnia_less_silica_eV": -0.655, "slab_gap_eV": 2.842, "highest_filled_state_shares": {"O": 0.56, "Si": 0.03, "Hf": 0.0, "Ag": 0.41, "Be": 0.0}, "lowest_empty_state_shares": {"O": 0.48, "Si": 0.03, "Hf": 0.09, "Ag": 0.4, "Be": 0.01}, "threshold_shift_V": -0.972, "largest_force_left_eV_per_angstrom": 0.078, "dopants": {"Ag": {"effective_coordination_number": 3.49, "oxygen_bond_angstrom": 2.328, "share_of_its_oxygens_on_Si": 0.5, "share_of_its_oxygens_on_Hf": 0.68}, "Be": {"effective_coordination_number": 3.86, "oxygen_bond_angstrom": 1.664, "share_of_its_oxygens_on_Si": 0.12, "share_of_its_oxygens_on_Hf": 1.0}}, "Si_O_Si_bridges": 44, "oxygens_on_one_Si": 8, "O_O_bonds": 0}, "structure_from_the_learned_potentials": {"cell_angstrom": [10.5, 10.5, 28.0], "elements": "O O O Si O Si Si Si O O O O O O Si O Si Si O O O O O O Si O Si O O Si Si Si O Si O O O Si Si O O O O O O O O Si O O O Si O Si O O O O O O Si O Si O Si O Si O Si O Si O O O O O O O Hf O O O O O O Hf Hf Hf O Hf O Hf O O Hf O O O O O O O O O O Hf O O Hf O O O O Hf O Hf Hf O O O O Hf O Hf O O Hf O O O Hf Hf O O Hf Hf Hf Hf O Hf Hf O O Hf Ag Ag Be O Ag Be Ag O Ag Ag O O O", "tags": "1010001111111110011110001100010101011111001110111010111000000010011100001121121121221222111112221212112112221122111122222121122111112122222122211111111111111", "positions_angstrom": [[6.732, 7.489, 11.126], [4.009, 0.845, 5.638], [1.4, 2.027, 14.386], [4.506, 9.771, 5.753], [3.148, 3.468, 6.105], [2.521, 4.906, 6.702], [3.247, 5.19, 9.677], [8.882, 2.989, 9.141], [4.734, 9.743, 12.029], [1.021, 6.89, 12.498], [8.928, 2.427, 13.195], [2.464, 10.427, 13.144], [1.944, 5.987, 10.194], [9.149, 6.665, 11.516], [7.554, 10.017, 13.236], [4.399, 2.02, 7.998], [7.486, 9.611, 5.944], [4.103, 2.77, 11.198], [6.904, 0.49, 12.048], [3.198, 2.447, 12.482], [8.605, 9.101, 12.349], [7.993, 0.663, 5.803], [10.472, 0.589, 6.188], [8.596, 8.468, 5.53], [5.623, 0.139, 11.071], [6.725, 5.278, 9.726], [9.773, 7.464, 6.086], [3.448, 8.718, 5.042], [9.188, 4.302, 8.215], [2.76, 1.458, 13.704], [3.411, 1.947, 6.701], [10.119, 6.152, 12.725], [0.634, 7.739, 5.196], [9.294, 3.448, 12.04], [2.069, 1.305, 7.359], [3.858, 8.378, 14.136], [2.884, 8.222, 11.585], [8.323, 8.013, 11.186], [1.671, 7.311, 11.084], [7.342, 2.853, 9.693], [2.666, 6.396, 5.994], [0.243, 10.16, 8.583], [8.757, 8.611, 9.742], [3.206, 3.666, 10.205], [10.369, 4.544, 12.582], [9.349, 5.873, 6.013], [5.968, 9.86, 9.684], [3.455, 9.167, 12.768], [0.732, 8.191, 10.132], [8.902, 1.745, 8.081], [4.756, 1.418, 10.636], [9.834, 4.478, 6.727], [4.42, 6.051, 10.444], [6.766, 3.99, 10.692], [9.741, 2.933, 10.527], [1.863, 9.152, 6.882], [10.144, 7.732, 7.663], [6.03, 9.548, 5.172], [9.42, 3.087, 5.922], [0.948, 4.583, 6.876], [9.185, 1.55, 6.481], [3.348, 5.159, 8.059], [5.874, 6.602, 10.03], [7.209, 9.273, 7.507], [2.166, 7.961, 5.768], [5.428, 3.682, 11.508], [10.214, 8.674, 8.998], [7.898, 4.294, 11.804], [1.078, 0.036, 7.243], [4.611, 9.432, 7.351], [5.838, 8.989, 8.305], [5.655, 7.423, 8.694], [4.276, 2.404, 17.627], [2.917, 5.464, 18.424], [1.604, 4.169, 22.906], [0.02, 0.629, 19.243], [0.4, 7.574, 19.088], [4.043, 0.66, 22.956], [7.936, 2.641, 14.986], [10.23, 4.379, 19.301], [1.639, 2.423, 20.949], [1.152, 2.851, 17.494], [1.603, 0.669, 22.902], [6.856, 7.664, 22.907], [8.861, 0.356, 17.292], [5.48, 4.163, 21.433], [0.232, 4.166, 21.43], [8.149, 5.912, 22.53], [4.406, 7.399, 16.793], [6.143, 2.394, 18.39], [8.171, 6.108, 17.942], [0.986, 5.78, 18.54], [6.503, 8.967, 13.808], [4.046, 4.162, 22.957], [5.48, 0.662, 21.434], [9.293, 0.665, 22.958], [1.194, 9.833, 17.017], [1.641, 9.414, 20.948], [0.302, 5.535, 16.616], [9.296, 4.164, 22.956], [9.698, 2.506, 15.97], [6.823, 6.61, 15.324], [9.612, 2.417, 21.14], [3.99, 1.424, 14.751], [6.572, 2.09, 16.446], [8.147, 9.412, 22.532], [9.617, 9.417, 21.143], [4.364, 2.412, 21.143], [5.591, 8.187, 15.375], [5.936, 4.324, 19.286], [6.89, 5.915, 20.947], [9.615, 5.915, 21.137], [5.57, 7.575, 19.264], [4.65, 3.088, 15.702], [8.38, 8.682, 18.923], [8.102, 4.935, 19.368], [8.146, 2.414, 22.533], [4.365, 9.411, 21.14], [6.892, 9.409, 20.949], [6.855, 4.166, 22.903], [1.605, 7.663, 22.9], [9.801, 2.046, 17.984], [1.641, 5.911, 20.944], [8.943, 6.483, 16.037], [8.135, 3.076, 18.507], [4.366, 5.912, 21.14], [0.229, 0.668, 21.433], [5.876, 0.597, 19.221], [2.92, 4.045, 15.492], [9.529, 6.521, 14.142], [10.123, 9.36, 18.195], [1.035, 3.594, 15.712], [9.297, 7.662, 22.953], [9.189, 8.496, 16.331], [0.232, 7.663, 21.428], [5.484, 7.661, 21.433], [2.896, 5.911, 22.529], [2.895, 2.414, 22.531], [4.045, 7.661, 22.957], [4.767, 6.007, 18.112], [2.897, 9.411, 22.53], [6.889, 2.412, 20.95], [6.852, 0.663, 22.903], [6.608, 9.221, 18.748], [0.149, 0.075, 14.963], [6.805, 5.973, 13.127], [8.185, 9.872, 16.163], [5.531, 4.769, 16.738], [2.791, 0.744, 17.387], [6.622, 4.977, 15.58], [2.42, 8.782, 15.731], [6.155, 3.784, 14.473], [6.39, 1.613, 7.761], [2.778, 3.143, 19.18], [6.632, 9.353, 16.668], [8.162, 0.239, 14.597], [8.177, 4.542, 15.649]]}, "structure_after_r2SCAN": {"cell_angstrom": [10.5, 10.5, 28.0], "elements": "O O O Si O Si Si Si O O O O O O Si O Si Si O O O O O O Si O Si O O Si Si Si O Si O O O Si Si O O O O O O O O Si O O O Si O Si O O O O O O Si O Si O Si O Si O Si O Si O O O O O O O Hf O O O O O O Hf Hf Hf O Hf O Hf O O Hf O O O O O O O O O O Hf O O Hf O O O O Hf O Hf Hf O O O O Hf O Hf O O Hf O O O Hf Hf O O Hf Hf Hf Hf O Hf Hf O O Hf Ag Ag Be O Ag Be Ag O Ag Ag O O O", "tags": "1010001111111110011110001100010101011111001110111010111000000010011100001121121121221222111112221212112112221122111122222121122111112122222122211111111111111", "positions_angstrom": [[6.704, 7.409, 11.086], [4.009, 0.845, 5.638], [1.218, 1.75, 14.249], [4.506, 9.771, 5.753], [3.148, 3.468, 6.105], [2.521, 4.906, 6.702], [3.2, 5.121, 9.671], [8.852, 2.982, 9.127], [4.658, 9.606, 11.96], [0.928, 6.777, 12.461], [8.848, 2.246, 13.126], [2.314, 10.242, 12.932], [1.856, 5.867, 10.155], [9.115, 6.533, 11.406], [7.457, 9.784, 13.201], [4.399, 2.02, 7.998], [7.486, 9.611, 5.944], [4.025, 2.677, 11.171], [6.827, 0.334, 12.077], [3.073, 2.313, 12.412], [8.57, 8.947, 12.327], [7.993, 0.663, 5.803], [10.472, 0.589, 6.188], [8.596, 8.468, 5.53], [5.564, 0.05, 11.072], [6.658, 5.21, 9.697], [9.773, 7.464, 6.086], [3.448, 8.718, 5.042], [9.188, 4.302, 8.215], [2.597, 1.242, 13.561], [3.411, 1.947, 6.701], [10.027, 6.019, 12.664], [0.634, 7.739, 5.196], [9.223, 3.315, 12.022], [2.069, 1.305, 7.359], [3.732, 8.236, 14.047], [2.865, 8.017, 11.509], [8.298, 7.9, 11.129], [1.591, 7.189, 11.045], [7.303, 2.813, 9.641], [2.666, 6.396, 5.994], [0.243, 10.16, 8.583], [8.738, 8.573, 9.721], [3.155, 3.59, 10.167], [10.296, 4.41, 12.565], [9.349, 5.873, 6.013], [5.97, 9.837, 9.676], [3.366, 9.018, 12.664], [0.713, 8.14, 10.107], [8.902, 1.745, 8.081], [4.712, 1.332, 10.635], [9.834, 4.478, 6.727], [4.372, 5.993, 10.418], [6.698, 3.914, 10.657], [9.701, 2.86, 10.503], [1.863, 9.152, 6.882], [10.144, 7.732, 7.663], [6.03, 9.548, 5.172], [9.42, 3.087, 5.922], [0.948, 4.583, 6.876], [9.185, 1.55, 6.481], [3.348, 5.159, 8.059], [5.823, 6.546, 9.999], [7.209, 9.273, 7.507], [2.166, 7.961, 5.768], [5.354, 3.601, 11.462], [10.198, 8.672, 8.995], [7.831, 4.178, 11.778], [1.078, 0.036, 7.243], [4.611, 9.432, 7.351], [5.838, 8.989, 8.305], [5.655, 7.423, 8.694], [4.083, 2.056, 17.499], [2.677, 5.093, 18.254], [1.309, 3.676, 22.757], [-0.197, 0.223, 19.139], [0.096, 7.116, 18.981], [3.748, 0.167, 22.806], [7.771, 2.327, 14.887], [9.985, 3.888, 19.14], [1.344, 1.93, 20.8], [1.023, 2.462, 17.383], [1.308, 0.176, 22.753], [6.561, 7.171, 22.757], [8.716, 0.032, 17.186], [5.186, 3.67, 21.283], [-0.062, 3.673, 21.281], [7.854, 5.419, 22.381], [4.269, 7.083, 16.669], [5.939, 1.921, 18.277], [7.933, 5.708, 17.829], [0.75, 5.353, 18.456], [6.422, 8.685, 13.712], [3.751, 3.669, 22.807], [5.185, 0.168, 21.284], [8.999, 0.172, 22.809], [1.048, 9.351, 17.005], [1.346, 8.921, 20.799], [0.097, 5.167, 16.517], [9.002, 3.671, 22.807], [9.516, 2.231, 15.918], [6.649, 6.308, 15.216], [9.317, 1.924, 20.991], [3.818, 1.119, 14.608], [6.382, 1.746, 16.326], [7.852, 8.919, 22.382], [9.322, 8.924, 20.993], [4.069, 1.919, 20.994], [5.443, 7.906, 15.264], [5.678, 3.864, 19.123], [6.596, 5.422, 20.798], [9.32, 5.422, 20.988], [5.334, 7.085, 19.146], [4.492, 2.763, 15.586], [8.121, 8.324, 18.764], [7.826, 4.501, 19.222], [7.851, 1.921, 22.384], [4.071, 8.918, 20.991], [6.597, 8.916, 20.8], [6.56, 3.673, 22.754], [1.31, 7.17, 22.751], [9.642, 1.715, 17.917], [1.347, 5.418, 20.795], [8.763, 6.149, 15.941], [7.897, 2.644, 18.398], [4.071, 5.419, 20.991], [-0.065, 0.175, 21.284], [5.578, 0.119, 19.078], [2.756, 3.721, 15.387], [9.36, 6.356, 14.052], [9.9, 8.97, 18.099], [0.874, 3.27, 15.627], [9.002, 7.169, 22.804], [8.992, 8.174, 16.247], [-0.062, 7.17, 21.279], [5.189, 7.168, 21.284], [2.602, 5.418, 22.379], [2.601, 1.921, 22.382], [3.751, 7.168, 22.808], [4.537, 5.612, 17.938], [2.602, 8.918, 22.381], [6.594, 1.92, 20.801], [6.558, 0.17, 22.754], [6.327, 8.758, 18.62], [0.034, -0.199, 14.937], [6.679, 5.845, 13.013], [8.018, 9.567, 16.102], [5.358, 4.458, 16.562], [2.61, 0.363, 17.291], [6.456, 4.657, 15.417], [2.261, 8.531, 15.583], [6.005, 3.437, 14.345], [6.38, 1.648, 7.652], [2.581, 2.798, 19.098], [6.45, 9.06, 16.558], [8.027, -0.002, 14.562], [8.016, 4.254, 15.504]]}, "run_times": ["melt and quench of 2 cells with the learned potential PET-MAD, 64 runs (157 atoms): 2,013 to 5,368 s each on 4 vCPUs (AMD EPYC, Intel Xeon).", "r²SCAN relaxation, 124 runs (157 atoms): 107 to 749 s each on 16 vCPUs (AMD EPYC, Intel Xeon).", "HSE06 single point, 4 runs (157 atoms): 592 to 692 s each on 16 vCPUs (AMD EPYC)."]}